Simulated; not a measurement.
{"formula": "C13H13ClN4O6", "space_group": "P-1", "property": "electric field gradients and quadrupole couplings", "method": {"name": "r²SCAN+rVV10", "program": "dft", "known_error": "In our tests on 74 crystals, 83 quadrupole couplings of various elements lay typically 10% from the measured ones, and within 25% four times in five, though small ones can be far off."}, "notes": ["The gradients are for atoms at rest. Vzz is the tensor's principal value of largest size. A coupling is the size of eQVzz/h, for the isotope's tabulated quadrupole moment Q (Stone, IAEA, INDC(NDS)-0833, 2021). A site's number counts its element's sites in the structure's order.", "Our tests had no ²H, and no ¹⁴N in a molecule. Where water or a CH₃, NH₃ or NH₄ group turns, a measured coupling is an average, and can be far smaller.", "The remaining notes are on the crystal's structure and ground state.", "In a crystal of molecules, the gap in r²SCAN+rVV10 was typically 35 to 45% narrower than by G₀W₀ in our tests."], "caution": "Some of these results are doubtful; see the notes after them.", "structure": {"cell": {"a": 8.291, "b": 8.517, "c": 10.468, "alpha": 76.2, "beta": 89.94, "gamma": 92.05}, "sites": [["C", "2i", 0.0302, 0.291, 0.133], ["C", "2i", 0.0287, 0.6679, 0.5559], ["C", "2i", 0.1226, 0.8532, 0.6814], ["C", "2i", 0.1619, 0.0721, 0.2674], ["C", "2i", 0.1709, 0.1193, 0.7474], ["C", "2i", 0.2036, 0.0186, 0.6643], ["C", "2i", 0.213, 0.7176, 0.7728], ["C", "2i", 0.2495, 0.2704, 0.7273], ["C", "2i", 0.2848, 0.2452, 0.0778], ["C", "2i", 0.2936, 0.111, 0.1844], ["C", "2i", 0.3183, 0.0681, 0.5637], ["C", "2i", 0.3607, 0.321, 0.6253], ["C", "2i", 0.3956, 0.2193, 0.5437], ["H", "2i", 0.0067, 0.6727, 0.4529], ["H", "2i", 0.0842, 0.3607, 0.3883], ["H", "2i", 0.118, 0.5775, 0.5936], ["H", "2i", 0.083, 0.0841, 0.8267], ["H", "2i", 0.1392, 0.532, 0.9423], ["H", "2i", 0.1532, 0.9726, 0.3537], ["H", "2i", 0.2218, 0.3486, 0.7914], ["H", "2i", 0.347, -0.0127, 0.5018], ["H", "2i", 0.3863, 0.2825, 0.0106], ["H", "2i", 0.3997, 0.0392, 0.2017], ["H", "2i", 0.4215, 0.439, 0.6101], ["H", "2i", 0.4852, 0.4652, 0.184], ["H", "2i", 0.4829, 0.2572, 0.4641], ["O", "2i", 0.0929, 0.6501, 0.162], ["O", "2i", 0.0914, 0.8271, 0.5581], ["O", "2i", 0.2623, 0.7365, 0.3157], ["O", "2i", 0.3106, 0.4913, 0.256], ["O", "2i", 0.3622, 0.7421, 0.102], ["O", "2i", 0.4087, 0.5573, 0.8493], ["N", "2i", 0.0319, 0.1629, 0.2393], ["N", "2i", 0.1129, 0.6393, 0.8754], ["N", "2i", 0.1548, 0.3351, 0.0518], ["N", "2i", 0.3581, 0.686, 0.7517], ["Cl", "2i", 0.2568, 0.6578, 0.2081]], "relaxed_in": "r²SCAN+rVV10", "starting_structure": "a measured one from the Crystallography Open Database"}, "values": {"sites": {"C1": {"Vzz_1e21_V_per_m2": -1.85, "asymmetry": 0.86}, "C2": {"Vzz_1e21_V_per_m2": 4.96, "asymmetry": 0.08}, "C3": {"Vzz_1e21_V_per_m2": -3.32, "asymmetry": 0.85}, "C4": {"Vzz_1e21_V_per_m2": -4.27, "asymmetry": 0.85}, "C5": {"Vzz_1e21_V_per_m2": 2.68, "asymmetry": 0.22}, "C6": {"Vzz_1e21_V_per_m2": -2.08, "asymmetry": 0.69}, "C7": {"Vzz_1e21_V_per_m2": -1.9, "asymmetry": 0.6}, "C8": {"Vzz_1e21_V_per_m2": 3.16, "asymmetry": 0.1}, "C9": {"Vzz_1e21_V_per_m2": 4.68, "asymmetry": 0.63}, "C10": {"Vzz_1e21_V_per_m2": 2.3, "asymmetry": 0.34}, "C11": {"Vzz_1e21_V_per_m2": 2.8, "asymmetry": 0.23}, "C12": {"Vzz_1e21_V_per_m2": 3.23, "asymmetry": 0.09}, "C13": {"Vzz_1e21_V_per_m2": 3.34, "asymmetry": 0.06}, "H1": {"Vzz_1e21_V_per_m2": 2.78, "asymmetry": 0.11, "isotope": "2H", "quadrupole_coupling_size_MHz": 0.192, "highest_NQR_line_MHz": 0.149}, "H2": {"Vzz_1e21_V_per_m2": 2.63, "asymmetry": 0.11, "isotope": "2H", "quadrupole_coupling_size_MHz": 0.182, "highest_NQR_line_MHz": 0.141}, "H3": {"Vzz_1e21_V_per_m2": 2.7, "asymmetry": 0.1, "isotope": "2H", "quadrupole_coupling_size_MHz": 0.187, "highest_NQR_line_MHz": 0.145}, "H4": {"Vzz_1e21_V_per_m2": 2.9, "asymmetry": 0.08, "isotope": "2H", "quadrupole_coupling_size_MHz": 0.2, "highest_NQR_line_MHz": 0.154}, "H5": {"Vzz_1e21_V_per_m2": 2.42, "asymmetry": 0.22, "isotope": "2H", "quadrupole_coupling_size_MHz": 0.167, "highest_NQR_line_MHz": 0.135}, "H6": {"Vzz_1e21_V_per_m2": 2.65, "asymmetry": 0.07, "isotope": "2H", "quadrupole_coupling_size_MHz": 0.183, "highest_NQR_line_MHz": 0.141}, "H7": {"Vzz_1e21_V_per_m2": 2.9, "asymmetry": 0.06, "isotope": "2H", "quadrupole_coupling_size_MHz": 0.2, "highest_NQR_line_MHz": 0.153}, "H8": {"Vzz_1e21_V_per_m2": 2.88, "asymmetry": 0.05, "isotope": "2H", "quadrupole_coupling_size_MHz": 0.199, "highest_NQR_line_MHz": 0.152}, "H9": {"Vzz_1e21_V_per_m2": 2.66, "asymmetry": 0.05, "isotope": "2H", "quadrupole_coupling_size_MHz": 0.184, "highest_NQR_line_MHz": 0.14}, "H10": {"Vzz_1e21_V_per_m2": 2.87, "asymmetry": 0.07, "isotope": "2H", "quadrupole_coupling_size_MHz": 0.198, "highest_NQR_line_MHz": 0.153}, "H11": {"Vzz_1e21_V_per_m2": 2.87, "asymmetry": 0.06, "isotope": "2H", "quadrupole_coupling_size_MHz": 0.198, "highest_NQR_line_MHz": 0.152}, "H12": {"Vzz_1e21_V_per_m2": 3.07, "asymmetry": 0.2, "isotope": "2H", "quadrupole_coupling_size_MHz": 0.212, "highest_NQR_line_MHz": 0.17}, "H13": {"Vzz_1e21_V_per_m2": 2.78, "asymmetry": 0.06, "isotope": "2H", "quadrupole_coupling_size_MHz": 0.192, "highest_NQR_line_MHz": 0.147}, "O1": {"Vzz_1e21_V_per_m2": 19.5, "asymmetry": 0.03, "isotope": "17O", "quadrupole_coupling_size_MHz": 12.1, "highest_NQR_line_MHz": 3.62}, "O2": {"Vzz_1e21_V_per_m2": 18.3, "asymmetry": 0.94, "isotope": "17O", "quadrupole_coupling_size_MHz": 11.3, "highest_NQR_line_MHz": 3.03}, "O3": {"Vzz_1e21_V_per_m2": 19.4, "asymmetry": 0.03, "isotope": "17O", "quadrupole_coupling_size_MHz": 12.0, "highest_NQR_line_MHz": 3.6}, "O4": {"Vzz_1e21_V_per_m2": 20.1, "asymmetry": 0.1, "isotope": "17O", "quadrupole_coupling_size_MHz": 12.4, "highest_NQR_line_MHz": 3.72}, "O5": {"Vzz_1e21_V_per_m2": 19.5, "asymmetry": 0.04, "isotope": "17O", "quadrupole_coupling_size_MHz": 12.1, "highest_NQR_line_MHz": 3.61}, "O6": {"Vzz_1e21_V_per_m2": 20.8, "asymmetry": 0.65, "isotope": "17O", "quadrupole_coupling_size_MHz": 12.9, "highest_NQR_line_MHz": 3.61}, "N1": {"Vzz_1e21_V_per_m2": -4.49, "asymmetry": 0.07, "isotope": "14N", "quadrupole_coupling_size_MHz": 2.22, "highest_NQR_line_MHz": 1.7}, "N2": {"Vzz_1e21_V_per_m2": -6.42, "asymmetry": 0.57, "isotope": "14N", "quadrupole_coupling_size_MHz": 3.18, "highest_NQR_line_MHz": 2.83}, "N3": {"Vzz_1e21_V_per_m2": -7.81, "asymmetry": 0.18, "isotope": "14N", "quadrupole_coupling_size_MHz": 3.86, "highest_NQR_line_MHz": 3.07}, "N4": {"Vzz_1e21_V_per_m2": -10.1, "asymmetry": 0.84, "isotope": "14N", "quadrupole_coupling_size_MHz": 5.0, "highest_NQR_line_MHz": 4.8}, "Cl": {"Vzz_1e21_V_per_m2": 1.08, "asymmetry": 0.12, "Vzz_axis": "towards a neighbouring O", "isotope": "35Cl", "quadrupole_coupling_size_MHz": 2.14, "highest_NQR_line_MHz": 1.07}}}, "ground_state": {"method": "r²SCAN+rVV10", "program": "dft", "energy_above_hull_meV_per_atom": 518, "magnetic_order": "none"}, "notes_on_the_results": {"notes": ["By Löwdin's projections, Cl's p orbital along the axis of Vzz holds 1.02 electrons, and the two across it 1.00 each on average. These counts move charge from anions to cations, so they compare only between sites with like neighbours, and to about 0.03 electron. In our tests an imbalance of under 0.2 electron followed the gradient poorly.", "Where the asymmetry is near 1, Vzz's sign and axis say little.", "The remaining notes are on the crystal's structure and ground state.", "The crystal's relaxation moved far from the starting structure.", "Its volume ends 6% smaller and its cell's c ends 10% shorter than in the measured structure from which it began. The calculation leaves out thermal and zero-point expansion."]}, "run_times": {"this_property": ["r²SCAN+rVV10 single point with electric field gradients (74 atoms, 72 k-points): 60 s on 16 vCPUs (Intel Xeon).", "r²SCAN+rVV10 single point (74 atoms, 72 k-points): 1.7 min on 16 vCPUs (Intel Xeon).", "Together these used 43 vCPU-minutes."]}}